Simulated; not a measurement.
{"formula": "Co6Ni8Pt", "space_group": "R-3", "property": "magnetic ground state among collinear orders", "method": {"name": "r²SCAN", "program": "dft", "known_error": "On metals of V to Ni other than oxides and halides in our tests, it told rightly whether a magnet has a net moment or is an antiferromagnet in 82 of 96, made strong magnets' net moments 14% too large on average, and gave moments to 13 of 22 that have no magnetic order. Its competing phases and elements may have used any of our builds. Put on one zero, their energies agreed within 0.13 meV per atom in nine of ten, but about one magnetic run in fifty ended in another state."}, "notes": ["The moments are spins alone, and a site's is that within a sphere whose radius is about 0.4 of its atom's shortest bond.", "A label such as Ni1 counts that element's sites, in the structure's order.", "The values with spin–orbit coupling rest on a further run, with no atom moved and the spins started along c. All the others leave it out.", "Moments that are too large can reverse the polarisation's sign, as they do in iron.", "r²SCAN puts the magnetic metals Cr, Fe and Co too low in energy beside many of their compounds, so one that has been made can seem unstable, most of all where that element is among its competing phases.", "In our tests r²SCAN made most magnetic metals' net moments too large, a few by over half. A weak moment can be several times too large, and even a large one may not be real."], "caution": "Some of these results are doubtful; see the notes after them.", "values": {"magnetic_order": "ferromagnetic", "kind_of_order_is_decided_in_this_method": true, "net_moment_μB_per_formula_unit": 17.48, "magnetisation_T": 1.24, "site_moments_μB": {"Co": 2.02, "Ni1": 0.75, "Ni2": 0.81, "Pt": 0.37}, "spin_polarisation_at_fermi_level_percent": -71, "with_spin_orbit": {"sizes_of_spin_moments_μB": {"Co": 2.01, "Ni": 0.77, "Pt": 0.36}, "net_spin_moment_μB_per_formula_unit": 17.22}, "without_it_on_the_same_k_points": {"sizes_of_spin_moments_μB": {"Co": 2.01, "Ni": 0.77, "Pt": 0.36}, "net_spin_moment_μB_per_formula_unit": 17.25}, "list_of_orders": [{"order": "parallel spins", "energy_meV_per_magnetic_atom": 0}, {"order": "spins opposed in none of the Co–Ni2 pairs at 2.45 Å, none at 2.47 Å, 1/3 of the Ni2–Ni2 pairs at 2.49 Å and none of the Co–Co pairs at 4.46 Å", "energy_meV_per_magnetic_atom": 22}, {"order": "spins opposed in none of the Co–Ni2 pairs at 2.45 Å, none at 2.47 Å, none of the Ni2–Ni2 pairs at 2.49 Å and all of the Co–Co pairs at 4.46 Å (0.8 μB on only 3/4 of the Ni)", "energy_meV_per_magnetic_atom": 40}]}, "structure": {"cell": {"a": 4.307, "c": 30.786}, "sites": [["Co", "18f", 0.0001, 0.3385, 0.0688], ["Ni", "6c", 0, 0, 0.3333], ["Ni", "18f", 0.0001, 0.6672, 0.1337], ["Pt", "3a", 0, 0, 0]], "relaxed_in": "r²SCAN", "starting_structure": "a calculated one from the Alexandria database"}, "ground_state": {"method": "r²SCAN", "program": "dft", "energy_above_hull_meV_per_atom": 46}, "notes_on_the_results": {"notes": ["By their coarse meshes of k-points, the list's energies can be several meV off.", "The polarisation is averaged over about 0.1 eV, and is negative since it favours the minority spin.", "This is the lowest state found from 22 collinear starts. The list's distances and energies, per Co or Ni atom, are from rougher runs with fewer k-points, on the structure relaxed from parallel spins. With the two compared states relaxed and with the full k-points, the best other state lies 21 meV per Co or Ni atom higher. The list leaves out further states, from +61 up."]}}